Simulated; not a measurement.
{"formula": "Ba2ScVO6", "space_group": "Fm-3m", "property": "elastic stiffness", "method": {"name": "r²SCAN, from the stresses under strains of about 1% with the atoms relaxed, at 0 K", "program": "dft", "known_error": "In our tests of r²SCAN on semiconductors and insulators without moments, the bulk modulus was typically 6% from the measured one (167 crystals), and the shear modulus 4%, mostly too high (57)."}, "notes": ["The constants are the independent ones, in Voigt's notation.", "The first three moduli are a polycrystal's, as Hill's means of Reuss's and Voigt's bounds, and they give the sound speeds and the Debye temperature. The hydrostatic bulk modulus is a single crystal's, in the limit of zero pressure. The minimum conductivity is Cahill's estimate of what vibrations alone would carry in the same solid fully disordered, at high temperature, and isn't the crystal's.", "An elastically stable crystal can still have unstable vibrations.", "The remaining notes are on the crystal's structure and ground state.", "The gap in r²SCAN is typically 20 to 30% too narrow, by our tests."], "structure": {"cell": {"a": 8.047}, "sites": [["Ba", "8c", 0.25, 0.25, 0.25], ["Sc", "4a", 0, 0, 0], ["V", "4b", 0.5, 0.5, 0.5], ["O", "24e", 0.2638, 0, 0]], "relaxed_in": "r²SCAN", "starting_structure": "a calculated one from the Alexandria database"}, "values": {"bulk_modulus_GPa": 165, "shear_modulus_GPa": 103, "young_modulus_GPa": 256, "poisson_ratio": 0.24, "elastically_stable": true, "elastic_constants_GPa": {"C11": 290, "C12": 102, "C44": 110}, "density_g_per_cm3": 5.95, "hydrostatic_bulk_modulus_GPa": 165, "bulk_modulus_bounds_GPa": [165, 165], "shear_modulus_bounds_GPa": [103, 104], "universal_anisotropy_index": 0.03, "bulk_over_shear_modulus": 1.59, "young_moduli_along_x_y_z_GPa": [237, 237, 237], "linear_compressibilities_along_x_y_z_per_TPa": [2.03, 2.03, 2.03], "longitudinal_sound_speed_km_per_s": 7.13, "transverse_sound_speed_km_per_s": 4.17, "mean_sound_speed_km_per_s": 4.62, "debye_temperature_K": 585, "minimum_lattice_thermal_conductivity_W_per_m_K": 1.6}, "ground_state": {"method": "r²SCAN", "program": "dft", "energy_above_hull_meV_per_atom": 83, "magnetic_order": "none"}, "run_times": {"this_property": ["r²SCAN relaxation in a fixed cell for the elastic constants, 2 runs (10 atoms, 5×5×5 k-mesh, 4 steps): 24 to 30 s each on 4 vCPUs (Intel Xeon)."]}}